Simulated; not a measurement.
{"material": "amorphous SiO₂/largely crystalline HfO₂ with an oxide layer of 75% Yb and 25% Ti", "family": "dipole layers between amorphous silica and largely crystalline hafnia", "design": {"dopant": "Ti", "codopant": "Yb", "share": 75}, "added_cations_1e14_per_cm2": {"Ti": 1.81, "Yb": 5.44}, "method": "Learned potentials made this structure. NEP89 quenched the two films, and PET-MAD relaxed them, and then, with every mass set to 25 u, melted the middle of the stack at 5000 K, held it at 3200 K for 4.5 ps, cooled it to 1400 K in 9 ps and then to 100 K, and relaxed it. r²SCAN in VASP at 420 eV (PAW, Γ point, dipole correction) then relaxed it for up to 12 steps, towards 0.12 eV/Å. Atoms tagged 0 stayed where the potentials put them, and those tagged 2 moved as one body. A threshold shift is the vacuum step of a blank, which is the same stack with a layer of HfO₂, less this stack's. The learned potential is poor for open 4f shells, so it melted Lu in place of Yb, and only the DFT relaxation tells the two apart. There Yb is trivalent, with its 4f electrons held in the core, so their levels are left out of the gap. Our DFT code has no PAW file of Eu, Gd or Yb with 4f in the core, so VASP calculated these cells. The undoped ones are our DFT code's.", "check_against_measurements": "This method missed its check: for six elements, differences between mean shifts were 0.32 V off, where 0.25 was allowed and predicting no change gives 0.44. That supports a large change's direction, and not its size. The other quantities are unchecked. Measured with Ti alone, in other stacks: about +0.25 V for 1 nm of its oxide (Maeng et al., Applied Physics Letters 96, 082905, 2010). No measured shift was compared for Yb.", "limits": "There is no silicon channel, gate metal or fixed charge, and the layer was put at the interface by hand. The potentials have no explicit long-range electrostatics. PET-MAD's energies favour large dipoles more than r²SCAN's do, so it probably exaggerates differences between layers. The slab's free faces can set its gap. The melt's height is fixed by an assumed volume for each oxide, which the added thickness mostly repeats.", "note": "This is one small glass. Its step scatters from glass to glass by 0.6 to 1.2 V, depending on the layer, so only the mean of many is a prediction. A state's shares are of its weight inside VASP's PAW spheres, and another division would give other shares.", "zero_of_the_shifts": "The blank only adds HfO₂ to HfO₂, which should shift nothing, yet its vacuum step lies 0.26 ± 0.05 V from that of the stack with no layer, for an unknown cause. So the zero of these shifts is unsure by about that much, and those from the blank were mostly more negative than the measured ones. This layer's mean shift is negative from the blank and positive from the stack with no layer, so the calculation doesn't show which way it moves a threshold.", "threshold_shift_of_all_cells_V": {"mean": -0.137, "standard_error": 0.068, "cells": 126, "mean_from_the_stack_with_no_layer": 0.123}, "r2SCAN": {"vacuum_step_hafnia_less_silica_eV": 0.281, "slab_gap_eV": 2.941, "highest_filled_state_shares": {"Si": 0.0, "O": 0.9, "Hf": 0.1, "Yb": 0.0, "Ti": 0.0}, "lowest_empty_state_shares": {"Si": 0.02, "O": 0.09, "Hf": 0.0, "Yb": 0.01, "Ti": 0.88}, "threshold_shift_V": -0.677, "largest_force_left_eV_per_angstrom": 0.177, "dopants": {"Ti": {"effective_coordination_number": 4.49, "oxygen_bond_angstrom": 1.887, "share_of_its_oxygens_on_Si": 0.5, "share_of_its_oxygens_on_Hf": 0.3}, "Yb": {"effective_coordination_number": 5.92, "oxygen_bond_angstrom": 2.251, "share_of_its_oxygens_on_Si": 0.52, "share_of_its_oxygens_on_Hf": 0.7}}, "Si_O_Si_bridges": 40, "oxygens_on_one_Si": 18, "O_O_bonds": 0}, "structure_from_the_learned_potentials": {"cell_angstrom": [10.5, 10.5, 30.0], "elements": "Si O O Si Si Si Si O O Si Si O Si O O O O O O Si O O Si O O O O Si O Si O Si O O O O O O Si O O O Si O Si O Si Si O Si O Si Si O O Si O O O O O O O Si O Si O O O O O O O O O O Hf O O O O O O Hf Hf O Hf Hf Hf Hf O Hf O O Hf Hf Hf O O O O O O Hf Hf O O O O O O O Hf O O Hf O O O O O Hf O Hf O O O O O O O Hf O Hf O Hf Hf O O O Hf O Hf Hf O O O Yb Ti O O O Yb Yb Yb Ti Yb O O O O O Yb O O", "tags": "111001111100101010001101100110101000101010111000011100101001101101110101111211211211111112111211211121221121112122111221211122121221121121112211111111111111111111111", "positions_angstrom": [[7.594, 0.516, 13.496], [2.309, 8.605, 12.934], [8.427, 0.26, 12.136], [3.596, 3.694, 6.638], [5.059, 10.08, 8.458], [8.697, 4.56, 11.684], [3.426, 5.824, 11.184], [5.176, 0.759, 18.117], [6.355, 1.536, 13.185], [1.399, 9.814, 12.364], [6.963, 6.134, 8.225], [6.933, 4.547, 8.516], [9.286, 9.857, 11.044], [4.485, 0.013, 5.248], [8.33, 4.319, 13.238], [4.47, 0.942, 7.762], [4.129, 0.38, 12.387], [0.477, 1.61, 7.905], [4.698, 9.013, 7.31], [1.615, 8.083, 7.097], [4.01, 7.152, 10.553], [10.294, 5.874, 9.338], [4.222, 6.594, 6.591], [8.496, 6.168, 11.519], [7.754, 3.623, 10.808], [10.227, 4.294, 7.247], [6.672, 10.283, 8.625], [3.975, 0.932, 16.859], [6.508, 7.844, 12.135], [5.058, 1.201, 6.245], [8.301, 1.435, 14.699], [3.952, 9.093, 5.846], [9.887, 0.105, 9.738], [4.401, 7.62, 5.31], [2.312, 8.982, 5.888], [0.42, 6.954, 7.024], [3.488, 6.118, 12.799], [8.428, 6.353, 7.523], [4.261, 3.222, 9.685], [5.656, 6.439, 7.333], [10.48, 9.24, 11.925], [4.059, 3.789, 8.186], [3.519, 0.539, 10.879], [3.345, 2.004, 10.252], [7.142, 3.224, 9.385], [4.502, 2.638, 5.794], [7.608, 0.792, 7.726], [0.862, 3.185, 7.722], [8.03, 2.126, 8.597], [7.521, 7.383, 10.994], [10.212, 4.149, 11.273], [0.696, 4.832, 10.192], [9.959, 5.845, 7.764], [2.048, 3.235, 6.622], [8.424, 8.628, 10.518], [10.395, 0.1, 8.159], [6.81, 6.916, 9.616], [1.39, 3.783, 9.149], [3.802, 5.15, 5.99], [4.411, 9.99, 9.953], [5.94, 4.07, 16.313], [8.996, 0.065, 7.296], [3.067, 1.08, 15.215], [6.52, 8.053, 14.677], [0.916, 9.347, 7.898], [1.48, 0.69, 15.041], [5.729, 2.552, 9.743], [7.508, 6.758, 14.629], [6.688, 1.162, 6.41], [1.807, 5.663, 10.981], [2.917, 7.122, 7.506], [6.958, 9.639, 14.21], [3.816, 7.605, 21.229], [4.567, 2.885, 20.338], [2.519, 0.715, 17.79], [6.996, 0.217, 24.752], [4.03, 7.921, 16.536], [1.401, 0.637, 20.476], [8.926, 5.994, 23.112], [3.756, 5.465, 19.894], [7.78, 1.795, 17.413], [10.19, 3.953, 22.371], [0.634, 5.142, 13.87], [8.612, 1.122, 19.202], [9.375, 5.776, 14.473], [6.342, 5.066, 18.967], [1.152, 9.972, 18.748], [5.521, 6.496, 20.074], [0.447, 2.289, 21.369], [5.524, 5.794, 23.622], [9.396, 7.494, 20.953], [5.854, 2.206, 21.789], [4.948, 8.158, 18.902], [3.836, 9.385, 23.58], [5.681, 9.93, 19.762], [0.113, 5.898, 21.795], [7.863, 7.572, 22.406], [4.152, 0.024, 20.797], [6.37, 8.133, 16.359], [8.785, 9.445, 15.972], [6.908, 4.795, 24.596], [0.739, 2.009, 15.635], [0.628, 7.495, 22.876], [5.756, 9.836, 23.562], [2.564, 7.162, 19.614], [6.924, 8.237, 20.549], [7.67, 2.66, 22.662], [6.434, 6.074, 21.828], [6.751, 1.64, 19.926], [3.701, 2.692, 17.23], [2.248, 2.457, 22.497], [1.348, 8.565, 20.285], [3.0, 0.529, 22.325], [6.322, 7.864, 23.732], [9.576, 9.975, 20.004], [0.007, 5.507, 17.915], [4.694, 6.132, 17.071], [6.642, 0.249, 21.945], [4.882, 4.081, 22.599], [10.42, 1.112, 18.0], [3.77, 6.525, 24.124], [3.216, 4.016, 21.374], [10.071, 6.488, 16.267], [8.678, 8.243, 19.166], [8.805, 9.251, 23.023], [10.149, 0.785, 22.467], [9.379, 2.537, 20.223], [9.161, 2.381, 24.701], [2.48, 8.237, 17.932], [2.097, 5.62, 22.09], [4.716, 1.271, 23.148], [9.383, 2.386, 16.34], [1.876, 4.611, 17.299], [8.438, 0.91, 23.583], [10.398, 7.656, 14.196], [10.491, 9.327, 21.792], [8.562, 4.036, 23.797], [0.797, 6.022, 19.696], [1.744, 3.281, 19.934], [8.614, 4.181, 15.74], [2.72, 7.653, 22.88], [1.715, 9.584, 22.628], [1.642, 2.697, 18.044], [1.773, 6.741, 13.774], [10.302, 8.554, 17.938], [4.488, 3.305, 14.043], [1.1, 9.806, 15.787], [4.459, 8.301, 12.233], [10.217, 8.536, 15.95], [4.933, 7.92, 14.366], [1.219, 0.516, 13.45], [4.354, 9.861, 16.389], [6.75, 10.35, 16.542], [5.682, 2.958, 18.452], [6.839, 3.282, 14.558], [4.553, 1.554, 13.957], [3.718, 4.586, 16.012], [8.594, 6.398, 18.38], [4.143, 4.448, 10.723], [5.435, 1.41, 15.624], [7.462, 9.8, 18.535], [2.7, 6.71, 15.473], [6.851, 5.872, 17.002], [10.152, 3.58, 17.814], [2.044, 10.398, 10.993]]}, "structure_after_r2SCAN": {"cell_angstrom": [10.5, 10.5, 30.0], "elements": "Si O O Si Si Si Si O O Si Si O Si O O O O O O Si O O Si O O O O Si O Si O Si O O O O O O Si O O O Si O Si O Si Si O Si O Si Si O O Si O O O O O O O Si O Si O O O O O O O O O O Hf O O O O O O Hf Hf O Hf Hf Hf Hf O Hf O O Hf Hf Hf O O O O O O Hf Hf O O O O O O O Hf O O Hf O O O O O Hf O Hf O O O O O O O Hf O Hf O Hf Hf O O O Hf O Hf Hf O O O Yb Ti O O O Yb Yb Yb Ti Yb O O O O O Yb O O", "tags": "111001111100101010001101100110101000101010111000011100101001101101110101111211211211111112111211211121221121112122111221211122121221121121112211111111111111111111111", "positions_angstrom": [[7.939, 0.426, 13.544], [2.547, 8.542, 12.98], [8.689, 0.179, 12.144], [3.596, 3.694, 6.638], [5.059, 10.08, 8.458], [8.811, 4.531, 11.691], [3.553, 5.892, 11.088], [5.722, 0.578, 18.148], [6.688, 1.443, 13.251], [1.578, 9.721, 12.438], [6.963, 6.134, 8.225], [6.933, 4.547, 8.516], [9.499, 9.769, 11.042], [4.485, 0.013, 5.248], [8.562, 4.267, 13.261], [4.47, 0.942, 7.762], [4.348, 0.44, 12.405], [0.477, 1.61, 7.905], [4.698, 9.013, 7.31], [1.615, 8.083, 7.097], [4.15, 7.234, 10.496], [10.328, 5.889, 9.331], [4.222, 6.594, 6.591], [8.554, 6.112, 11.481], [7.867, 3.598, 10.802], [10.227, 4.294, 7.247], [6.672, 10.283, 8.625], [4.483, 0.778, 16.928], [6.714, 7.906, 12.103], [5.058, 1.201, 6.245], [8.683, 1.336, 14.722], [3.952, 9.093, 5.846], [10.001, 0.1, 9.754], [4.401, 7.62, 5.31], [2.312, 8.982, 5.888], [0.42, 6.954, 7.024], [3.708, 6.135, 12.703], [8.428, 6.353, 7.523], [4.306, 3.234, 9.682], [5.656, 6.439, 7.333], [10.691, 9.124, 11.915], [4.059, 3.789, 8.186], [3.638, 0.578, 10.935], [3.395, 2.034, 10.297], [7.181, 3.235, 9.402], [4.502, 2.638, 5.794], [7.608, 0.792, 7.726], [0.862, 3.185, 7.722], [8.03, 2.126, 8.597], [7.67, 7.369, 10.946], [10.341, 4.191, 11.286], [0.78, 4.881, 10.178], [9.959, 5.845, 7.764], [2.048, 3.235, 6.622], [8.65, 8.552, 10.463], [10.395, 0.1, 8.159], [6.876, 6.941, 9.604], [1.39, 3.783, 9.149], [3.802, 5.15, 5.99], [4.463, 10.025, 9.966], [6.41, 3.928, 16.416], [8.996, 0.065, 7.296], [3.466, 0.937, 15.209], [6.899, 7.946, 14.639], [0.916, 9.347, 7.898], [1.88, 0.53, 15.121], [5.77, 2.558, 9.763], [7.926, 6.69, 14.534], [6.688, 1.162, 6.41], [1.942, 5.734, 10.864], [2.917, 7.122, 7.506], [7.363, 9.54, 14.256], [4.383, 7.38, 21.228], [5.156, 2.681, 20.375], [3.025, 0.544, 17.837], [7.594, 0.004, 24.764], [4.485, 7.782, 16.516], [1.983, 0.411, 20.512], [9.524, 5.781, 23.124], [4.307, 5.261, 19.923], [8.304, 1.621, 17.458], [10.788, 3.74, 22.383], [0.965, 5.08, 13.796], [9.197, 0.91, 19.223], [9.745, 5.665, 14.497], [6.822, 4.917, 18.994], [1.703, 9.771, 18.796], [6.045, 6.354, 20.14], [1.04, 2.077, 21.409], [6.122, 5.581, 23.634], [9.981, 7.278, 20.98], [6.45, 2.009, 21.821], [5.605, 7.979, 18.94], [4.434, 9.172, 23.592], [6.301, 9.756, 19.82], [0.702, 5.688, 21.833], [8.46, 7.359, 22.418], [4.752, -0.194, 20.822], [6.782, 7.988, 16.321], [9.24, 9.337, 16.047], [7.506, 4.582, 24.608], [1.177, 1.856, 15.75], [1.226, 7.282, 22.888], [6.354, 9.623, 23.574], [3.077, 6.918, 19.631], [7.518, 8.061, 20.61], [8.268, 2.447, 22.675], [7.012, 5.891, 21.845], [7.333, 1.441, 19.955], [4.18, 2.524, 17.304], [2.846, 2.244, 22.509], [1.91, 8.342, 20.308], [3.598, 0.316, 22.337], [6.92, 7.652, 23.744], [10.144, 9.763, 20.044], [0.494, 5.331, 17.93], [5.142, 6.012, 17.077], [7.239, 0.036, 21.957], [5.48, 3.868, 22.611], [10.977, 0.917, 18.081], [4.368, 6.312, 24.136], [3.807, 3.804, 21.391], [10.528, 6.304, 16.276], [9.221, 8.054, 19.235], [9.403, 9.038, 23.036], [10.747, 0.572, 22.479], [9.975, 2.293, 20.261], [9.759, 2.168, 24.714], [3.036, 8.041, 17.989], [2.695, 5.407, 22.102], [5.314, 1.058, 23.161], [9.812, 2.291, 16.352], [2.333, 4.43, 17.33], [9.036, 0.697, 23.595], [10.765, 7.56, 14.25], [11.091, 9.114, 21.826], [9.16, 3.824, 23.809], [1.318, 5.801, 19.702], [2.307, 3.062, 19.957], [9.062, 4.048, 15.735], [3.318, 7.44, 22.892], [2.313, 9.371, 22.64], [2.108, 2.492, 18.08], [2.117, 6.66, 13.849], [10.836, 8.345, 17.987], [4.885, 3.261, 14.176], [1.588, 9.627, 15.882], [4.671, 8.274, 12.232], [10.664, 8.382, 16.028], [5.303, 7.826, 14.339], [1.405, 0.368, 13.577], [4.793, 9.715, 16.411], [7.219, 10.194, 16.585], [6.242, 2.76, 18.5], [7.217, 3.172, 14.628], [4.9, 1.491, 14.007], [4.176, 4.427, 16.113], [9.096, 6.246, 18.393], [4.257, 4.504, 10.662], [5.842, 1.28, 15.678], [8.031, 9.612, 18.556], [3.122, 6.575, 15.494], [7.276, 5.756, 17.09], [10.608, 3.417, 17.838], [2.19, 10.408, 11.108]]}, "run_times": ["melt and quench of 2 cells with the learned potential PET-MAD, 64 runs (165 atoms): 2,220 to 6,643 s each on 4 vCPUs (AMD EPYC, Intel Xeon).", "r²SCAN relaxation in VASP, 127 runs (165 atoms): 1,233 to 15,288 s each on 16 vCPUs (AMD EPYC, Intel Xeon).", "HSE06 single point in VASP, 4 runs (165 atoms): 1,239 to 1,842 s each on 16 vCPUs (AMD EPYC, Intel Xeon)."]}